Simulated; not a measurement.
{"formula": "Co4PtGa5", "space_group": "P4/mmm", "property": "plasma frequency and Fermi velocity", "method": {"name": "r²SCAN", "program": "The DFT code and BoltzTraP2 26.3.1", "known_error": "In our tests on 28 metals, its plasma frequencies missed the measured ones by 13% in the median and were mostly too high, most of all in the magnets Fe and FeSn, at 1.7 and 2.6 times the measured."}, "notes": ["BoltzTraP2 interpolated the bands from 1575 irreducible k-points. The sums over the Fermi surface are at 300 K, without spin–orbit coupling. The plasma frequency is Drude's, unscreened. All electrons are taken to have one mean free path λ, which isn't calculated. Correlations that make electrons heavier are left out.", "These are the figures of the magnetic order that is given, and can change much with that order.", "The remaining notes are on the crystal's structure and ground state.", "r²SCAN puts the magnetic metals Cr, Fe and Co too low in energy beside many of their compounds, so one that has been made can seem unstable, most of all where that element is among its competing phases.", "r²SCAN can give a metal moments that are too large, or that the real one lacks, and can choose the wrong order."], "structure": {"cell": {"a": 2.918, "c": 14.453}, "sites": [["Co", "2g", 0, 0, 0.2104], ["Co", "2g", 0, 0, 0.4039], ["Pt", "1a", 0, 0, 0], ["Ga", "1d", 0.5, 0.5, 0.5], ["Ga", "2h", 0.5, 0.5, 0.1175], ["Ga", "2h", 0.5, 0.5, 0.3083]], "relaxed_in": "r²SCAN", "starting_structure": "a calculated one from the Alexandria database"}, "values": {"plasma_frequency_eV": 4.26, "rms_fermi_velocity_1e5_m_per_s": 5.14, "resistivity_times_mean_free_path_1e-16_ohm_m2": 14.6, "lowest_plasma_frequency_eV": 2.41, "highest_plasma_frequency_eV": 4.94, "resistivity_times_mean_free_path_along_best_axis_1e-16_ohm_m2": 10.7, "resistivity_times_mean_free_path_along_worst_axis_1e-16_ohm_m2": 54.0}, "ground_state": {"method": "r²SCAN", "program": "dft", "energy_above_hull_meV_per_atom": 58, "magnetic_order": "antiferromagnetic"}, "notes_on_the_results": {"notes": ["The plasma frequency is 4.94 eV in the ab plane and 2.41 along c, with a root mean square of 4.26. On their own k-mesh, these sums have 0.32 states per eV and atom at the Fermi level.", "The resistivity times λ is 10.7 × 10⁻¹⁶ Ω m² in the ab plane and 54.0 along c, with a harmonic mean of 14.6."]}, "run_times": {"this_property": ["r²SCAN single point with band energies, 14 runs (20 atoms, 392 k-points, spin-polarised): from 26 s (bands at 49 k-points) to 1.7 min (bands at 320 k-points) on 16 vCPUs (AMD EPYC), summing to 18 min.", "BoltzTraP2, band interpolation and Boltzmann transport, 5 runs (20 atoms, 34 bands): from 5 s (49 irreducible k-points) to 30 s (1,575 irreducible k-points) on 4 vCPUs (Intel Xeon), summing to 58 s.", "Together these used 4.8 vCPU-hours."]}}